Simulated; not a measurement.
{"formula": "MgAl3Ge3", "space_group": "R-3", "property": "plasma frequency and Fermi velocity", "method": {"name": "r²SCAN", "program": "The DFT code and BoltzTraP2 26.3.1", "known_error": "In our tests on 28 metals, its plasma frequencies missed the measured ones by 13% in the median and were mostly too high, most of all in the magnets Fe and FeSn, at 1.7 and 2.6 times the measured."}, "notes": ["BoltzTraP2 interpolated the bands from 371 irreducible k-points. The sums over the Fermi surface are at 300 K, without spin–orbit coupling. The plasma frequency is Drude's, unscreened. All electrons are taken to have one mean free path λ, which isn't calculated. Correlations that make electrons heavier are left out."], "values": {"plasma_frequency_eV": 3.69, "rms_fermi_velocity_1e5_m_per_s": 6.53, "resistivity_times_mean_free_path_1e-16_ohm_m2": 24.9, "lowest_plasma_frequency_eV": 3.53, "highest_plasma_frequency_eV": 3.77, "resistivity_times_mean_free_path_along_best_axis_1e-16_ohm_m2": 23.3, "resistivity_times_mean_free_path_along_worst_axis_1e-16_ohm_m2": 28.8}, "structure": {"cell": {"a": 7.051, "c": 20.337}, "sites": [["Mg", "6c", 0, 0, 0.1662], ["Al", "18f", -0.0032, 0.3305, 0.9575], ["Ge", "18f", 0.0029, 0.3343, 0.4208]], "relaxed_in": "r²SCAN", "starting_structure": "a calculated one from the Alexandria database"}, "ground_state": {"method": "r²SCAN", "program": "dft", "energy_above_hull_meV_per_atom": 58, "magnetic_order": "none"}, "notes_on_the_results": {"notes": ["The plasma frequency is 3.77 eV in the ab plane and 3.53 along c, with a root mean square of 3.69. On their own k-mesh, these sums have 0.25 states per eV and atom at the Fermi level.", "The resistivity times λ is 23.3 × 10⁻¹⁶ Ω m² in the ab plane and 28.8 along c, with a harmonic mean of 24.9."]}, "run_times": {"this_property": ["r²SCAN single point with band energies, 5 runs (14 atoms, 196 k-points): from 10 s (bands at 56 k-points) to 25 s (bands at 320 k-points) on 16 vCPUs (AMD EPYC), summing to 85 s.", "BoltzTraP2, band interpolation and Boltzmann transport, 3 runs (14 atoms, 4 bands): from 6 s (56 irreducible k-points) to 6 s (371 irreducible k-points) on 4 vCPUs (AMD EPYC), summing to 18 s.", "Together these used 24 vCPU-minutes."]}}